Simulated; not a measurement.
{"formula": "ZnNi2O4", "space_group": "I4_1/a", "property": "band gap and magnetic moments under pressure", "method": {"name": "r²SCAN+U (U = 2.4 eV on Ni), from cells of slightly less and more volume with the shape and atoms relaxed, at 0 K", "program": "dft", "known_error": "In our tests of r²SCAN on nine mostly stiff crystals without moments, the gap's dE/d ln V was on average 1.0 eV from the measured one and its dE/dP 7 meV per GPa, though a soft crystal's error per GPa can be many times that, and those tests say nothing of a magnet's slopes."}, "notes": ["The remaining notes are on the crystal's structure and ground state.", "In our tests on oxides, the gap in r²SCAN with a U missed measured ones by 0.5 eV on average, and was about as often too wide as too narrow.", "r²SCAN+U can choose the wrong magnetic order, or give one to a crystal that really has none."], "caution": "Some of these results are doubtful; see the notes after them.", "structure": {"origin_choice": 2, "cell": {"a": 5.861, "c": 8.013}, "sites": [["Zn", "4a", 0, 0.25, 0.125], ["Ni", "8d", 0, 0, 0.5], ["O", "16f", 0.0225, 0.0224, 0.7356]], "relaxed_in": "r²SCAN+U (U = 2.4 eV on Ni)", "starting_structure": "a calculated one from the Materials Project"}, "values": {"gap_slope_with_pressure_meV_per_GPa": 4.2, "gap_slope_with_log_volume_eV": -0.8, "least_direct_gap_slope_with_log_volume_eV": -1.53, "log_moment_slope_with_log_volume": 1.18, "hydrostatic_bulk_modulus_GPa": 190}, "ground_state": {"method": "r²SCAN+U", "program": "dft", "energy_above_hull_meV_per_atom": 0, "band_gap_eV": 0.19, "magnetic_order": "ferromagnetic"}, "notes_on_the_results": {"notes": ["With 1% less and more volume (steps of 0.01 in ln V), and the shape and atoms relaxed, in the same magnetic order, the pressure changes by +1.95 and −1.86 GPa, which is a bulk modulus of 190 GPa. Each 1% of volume changes a by 0.35% and c by 0.29%.", "The r²SCAN+U gap changes by +8 meV when squeezed and by −8 meV when stretched, so dE/d ln V is −0.80 eV and dE/dP is 4.2 meV per GPa.", "The least direct gap changes by +15 meV when squeezed and by −15 meV when stretched, so its dE/d ln V is −1.53 eV and its dE/dP is 8.0 meV per GPa.", "The integral of the spin density's size, which is 0.36 μB per atom, changes by −1.16% when squeezed and by +1.21% when stretched, so d ln m/d ln V is 1.18. The net moment doesn't change.", "A slope of under 1 eV in the volume is within the method's error, so even its sign is unsure."]}, "run_times": {"this_property": ["r²SCAN+U relaxation in a fixed cell, 5 runs (14 atoms, 7×7×7 k-mesh, spin-polarised): from 18 s (1 step) to 56 s (4 steps) on 16 vCPUs (AMD EPYC), summing to 3.0 min.", "r²SCAN+U single point with band energies, 3 runs (14 atoms, 7×7×7 k-mesh, spin-polarised): from 17 s to 70 s (both of those: bands at 154 k-points) on 16 vCPUs, summing to 1.8 min.", "Together these used 77 vCPU-minutes."]}}